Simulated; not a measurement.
{"reaction": "[Fe(H₂O)₆]³⁺ + NCS⁻ ⇌ [Fe(NCS)(H₂O)₅]²⁺ + H₂O", "what": "Binding of NCS⁻, to give Fe(III) with 1 × thiocyanate, at a net charge of +2", "ligand": {"name": "thiocyanate", "as_a_neutral_molecule": "HNCS", "SMILES_without_its_movable_protons,_and_with_its_donors_numbered": "[S-:1]C#[N:2]"}, "about": "An equilibrium in water at 25 °C and infinite dilution, of the sort that decides what wet etches, cleans and polishes dissolve and keep in solution. A complex here has one central atom, and is given in its lowest form found, with whatever number of bound waters that has. Ions and ligands are crossed to fill series, so many of these species would really precipitate, polymerise or react further, or form too slowly to be seen, and none of that is considered.", "series": ["Binding of NCS⁻, to give M(III) with 1 × thiocyanate, at a net charge of +2", "Binding of L, with a charge of −1, to give Fe(III) with 1 × L, at a net charge of +2", "Binding of NCS⁻, to give Fe(III) with n × thiocyanate, at a net charge of +3 − n"], "method": {"solvent": "There are two models of the water, both inside a continuum. The fuller one gives each solute 12 explicit outer waters, beyond any that are bound to its centre. The other has no outer waters. The continuum has no hydrogen bonds, and hydrates small or highly charged ions too weakly, so without outer waters a reaction that neutralises charge is often too favourable by many powers of ten.", "structures": "The learned potential OrbMol-v2, with a cheap continuum and corrections from DFT, searched the number of bound waters, the donors, the protons' places, the shape and the conformation. The lowest forms were then relaxed in B3LYP-D4 by PySCF, in C-PCM water with SMD's radii, with def2-SVP on H to F, def2-TZVP on heavier atoms (less the main groups' f functions), and diffuse functions on N, chalcogens and halogens. They were ranked by their free energy in ωB97M-V, the main method, less 8 kJ/mol for each bound water, which is our estimate of its gain from outer waters. The lowest was given outer waters, as were any close second and any likely form with one or two more bound waters, which may last only among outer ones. The lowest of those was then taken, by that method and the potential's vibrations, or by DFT's own where those were in doubt. It's used in every method. The model with no outer waters uses the form from which that cluster was begun, which needn't be its own lowest. Except under its clusters, a species is described below as it is with no outer waters.", "outer_waters": "The learned potential searched about 250 arrangements of the outer waters on that form, and B3LYP-D4 relaxed the whole of the likeliest cluster in which the solute keeps its protons and ligands. Its vibrations are from one-sided differences of DFT's forces, less the potential's estimate of their anharmonic error. A solute X has the chemical potential of X(H₂O)₁₂, less that of (H₂O)₁₂ at a twelfth of the liquid's concentration. One minimum so stands for the liquid's many arrangements. Bound waters may come off as it relaxes, which leaves more than 12 outer ones, and those further ones are subtracted at water's own chemical potential. The solute's conformation isn't searched again among the waters, so it may keep an inner hydrogen bond that they would really open. A free ligand, or an ion with only water's ligands, usually has the mean of two or three independent searches. Any CCSD(T) value with outer waters is ωB97M-V's, plus what CCSD(T) changes in the reaction without them, in which each proton is for this counted as H₃O⁺ less H₂O. There is none if a species has another form among the waters.", "free_energies": "All methods share the terms for nuclear motion: a rigid rotor with B3LYP-D4's unscaled harmonic vibrations, from differences of its forces, with Grimme's free-rotor entropy for modes under about 100 cm⁻¹. Small imaginary wavenumbers, which waters' nearly free turns often give, count as real. The terms include the spin's multiplicity and the symmetry number, which for a complex and its clusters is that of its donors on the nearest ideal polyhedron, halved if it's chiral and its ligand isn't. A linear complex has the whole molecule's, if that is larger. Other forms, conformers and orbital degeneracy aren't counted. Solutes are at 1 mol/L, and water is the pure liquid.", "stand_ins": "So it searched again, with a closed-shell element standing in for the centre, for the forms of [Fe(NCS)(H₂O)₅]²⁺. DFT relaxed both results with the real element, and the second was taken if it was clearly lower or a new form.", "energies": "Final energies are single points by PySCF, in the def2-TZVPD basis with density fitting, in SMD's continuum of water at 25 °C, with SMD18's radii for Br and I and at least 2 Å for each metal. Elements past Kr have def2's scalar-relativistic core potentials, and there is no other relativity, no spin–orbit coupling and no counterpoise correction. The second continuum is C-PCM, with 1.2 times the van der Waals radii (1.32 Å for H, and at least 2.4 Å for metals) and no surface tensions. The values in a vacuum are on the same structures. There most ions with two or more negative charges don't bind their last electrons, which only the basis holds in. Open shells are unrestricted. Several fillings of the centre's open shell were tried where its levels lie close.", "water": "With outer waters, a water molecule's chemical potential is the step from (H₂O)₁₂ to (H₂O)₁₃, by the means of about 16 searches of each. Without them, it's that of one molecule in the continuum, at 55.34 mol/L.", "properties": "Charges, spins and Wiberg's bond orders are of ωB97M-V's orbitals in SMD, in intrinsic atomic orbitals that are built on the free atoms' Hartree–Fock orbitals. The frontier levels are that calculation's too, where the lowest empty one is often a diffuse state, and the dipole is about the centre of mass.", "tests": "Of 464 species that were searched again with twice the starts, 13 came out over 14 kJ/mol lower with outer waters, which is 2.5 powers of ten in a constant, and 13 as much higher. The largest fall was 25 kJ/mol. Of 925 searches of outer waters on ions that had several, 1 ended over 25 kJ/mol above their middle one, or the lower of two. Such a stray is left out, but wouldn't be noticed in a complex with a ligand, which nearly always has only one. In 189 reactions with no outer waters, ωB97M-V/def2-QZVPPD was 2.9 kJ/mol from the main method on average (4.2% of their free energies' mean size). In 189 reactions with no outer waters, ωB97M-V by Psi4 was 0.9 kJ/mol from the main method on average (1.3% of their free energies' mean size).", "runs": "The runs below include those on rival forms, whose warnings needn't apply to the forms that are used."}, "results": [{"model": "with 12 outer waters", "equation": "[Fe(H₂O)₆]³⁺ + NCS⁻ ⇌ [Fe(NCS)(H₂O)₅]²⁺ + H₂O", "known_error": "Against 553 binding constants that were measured, or follow from measured constants, ωB97M-V's values with 12 outer waters were 2.5 powers of ten off on average (50% of their mean size), with a mean error of +1.8. The other methods' average misses were: PBE0-D3(BJ) 3.3, r²SCAN-D4 2.9, CCSD(T) 2.5 (on 131). Between like-charged cases that differ only in the ion or the ligand, the 2741 changes were off by 67% of their measured mean size, and 92% of the 1754 of a power of ten or more had the right sign. Within one oxidation state, the 2708 changes were off by 67% of their measured mean size, and 92% of the 1736 of a power of ten or more had the right sign. The check of ωB97M-V, whose marks were 2 powers of ten, 50% and 85%, was missed. For the 270 with a ligand that we class, like this one, as binding by one donor, the mean error was +0.3, with a standard deviation of 1.9. For the 51 with this case's charges, the mean error was +0.3, with a standard deviation of 2.1. For the 19 with this ion, the mean error was +2.4, with a standard deviation of 4.2. For the 5 with this ligand, the mean error was +1.3, with a standard deviation of 2.1.", "scatter": "Independent searches of one solute's outer waters scatter by about 6 kJ/mol, which here is a standard deviation of about 1.3 in the value.", "log₁₀ K of binding": {"ωB97M-V": 0.6, "PBE0-D3(BJ)": 2.8, "r²SCAN-D4": 4.4}, "agreement": "The 3 methods agree in sign, and span 3.8. They share the structures and the model of the water, whose errors aren't in that spread."}, {"model": "with no outer waters", "equation": "[Fe(H₂O)₆]³⁺ + NCS⁻ ⇌ [Fe(NCS)(H₂O)₅]²⁺ + H₂O", "known_error": "Against 553 binding constants that were measured, or follow from measured constants, ωB97M-V's values with no outer waters were 9.3 powers of ten off on average (185% of their mean size), with a mean error of +9.3. The other methods' average misses were: PBE0-D3(BJ) 10.0, r²SCAN-D4 10.1, LC-ωPBE-D3(BJ) 10.4, CCSD(T) 9.1 (on 188). Between like-charged cases that differ only in the ion or the ligand, the 2741 changes were off by 121% of their measured mean size, and 93% of the 1754 of a power of ten or more had the right sign. Within one oxidation state, the 2708 changes were off by 120% of their measured mean size, and 93% of the 1736 of a power of ten or more had the right sign. The check of ωB97M-V, whose marks were 2 powers of ten, 50% and 85%, was missed. For the 270 with a ligand that we class, like this one, as binding by one donor, the mean error was +6.9, with a standard deviation of 5.1. For the 51 with this case's charges, the mean error was +10.5, with a standard deviation of 5.4. For the 19 with this ion, the mean error was +18.2, with a standard deviation of 9.7. For the 5 with this ligand, the mean error was +5.2, with a standard deviation of 1.6.", "log₁₀ K of binding": {"ωB97M-V": 10.8, "PBE0-D3(BJ)": 14.4, "r²SCAN-D4": 17.0, "LC-ωPBE-D3(BJ)": 11.4}, "agreement": "The 4 methods agree in sign, and span 6.2, or 57% of ωB97M-V's value. They share the structures and the model of the water, whose errors aren't in that spread.", "in_another_continuum": {"ωB97M-V in C-PCM": 14.6}}], "free_energy's_parts_kJ_per_mol": {"ωB97M-V energy in a vacuum": -1273.5, "ωB97M-V SMD solvation": 1206.6, "B3LYP-D4 nuclear motion, with spin and symmetry": 5.1, "total with no outer waters": -61.8, "ωB97M-V change to the model with outer waters": 58.2, "total with 12 outer waters": -3.7}, "species": [{"species": "[Fe(H₂O)₆]³⁺", "spin": "sextet", "spins_tried": ["sextet"], "ωB97M-V_⟨S²⟩": 8.754, "coordination_number": 6, "shape": "octahedral", "bonds_to_the_centre": [{"donor": "H₂O", "B3LYP-D4_lengths_Å": [2.031, 2.032, 2.033, 2.034, 2.035, 2.036], "ωB97M-V_bond_orders": [0.27, 0.26, 0.27, 0.27, 0.27, 0.27]}], "ωB97M-V_charges_e": {"Fe": 2.03, "H₂O, on average": 0.16}, "ωB97M-V_spin_on_the_centre": 4.42, "most_positive_proton": {"on": "O", "ωB97M-V_charge_e": 0.46, "B3LYP-D4_bond_length_Å": 0.974}, "ωB97M-V_levels_eV": {"highest filled": -12.939, "lowest empty": -2.692}, "ωB97M-V_dipole_D": 3.85, "ωB97M-V_SMD_solvation_energy_kJ_per_mol": -1959.8, "B3LYP-D4_zero_point_energy_kJ_per_mol": 389.2, "symmetry_number": 24, "searched": {"relaxations by the learned potential": 264, "constitutions ranked by DFT": 7, "forms that DFT began to relax": 4}, "its_clusters_with_outer_waters": [{"hydrogen_bonds_given_to_the_outer_waters": 12, "hydrogen_bonds_taken_from_them": 2, "ωB97M-V_charge_on_them_e": 1.03, "B3LYP-D4_bonds_to_the_centre_Å": {"H₂O": [2.023, 2.024, 2.038, 2.044, 2.055, 2.057]}, "ωB97M-V_chemical_potential_less_that_with_no_outer_waters_kJ_per_mol": -102.1}, {"hydrogen_bonds_given_to_the_outer_waters": 12, "hydrogen_bonds_taken_from_them": 1, "ωB97M-V_charge_on_them_e": 1.04, "B3LYP-D4_bonds_to_the_centre_Å": {"H₂O": [2.01, 2.022, 2.025, 2.03, 2.066, 2.083]}, "ωB97M-V_chemical_potential_less_that_with_no_outer_waters_kJ_per_mol": -101.3}, {"hydrogen_bonds_given_to_the_outer_waters": 12, "hydrogen_bonds_taken_from_them": 1, "ωB97M-V_charge_on_them_e": 1.06, "B3LYP-D4_bonds_to_the_centre_Å": {"H₂O": [2.021, 2.022, 2.025, 2.046, 2.066, 2.074]}, "ωB97M-V_chemical_potential_less_that_with_no_outer_waters_kJ_per_mol": -102.6}]}, {"species": "NCS⁻", "spin": "singlet", "ωB97M-V_most_negative_donor's_charge_e": -0.61, "ωB97M-V_levels_eV": {"highest filled": -8.146, "lowest empty": 1.09}, "ωB97M-V_dipole_D": 2.58, "ωB97M-V_SMD_solvation_energy_kJ_per_mol": -224.2, "B3LYP-D4_zero_point_energy_kJ_per_mol": 22.8, "symmetry_number": 1, "searched": {"relaxations by the learned potential": 88, "constitutions ranked by DFT": 1, "forms that DFT began to relax": 1}, "its_clusters_with_outer_waters": [{"hydrogen_bonds_given_to_the_outer_waters": 0, "hydrogen_bonds_taken_from_them": 6, "ωB97M-V_charge_on_them_e": -0.23, "ωB97M-V_chemical_potential_less_that_with_no_outer_waters_kJ_per_mol": -6.0}, {"hydrogen_bonds_given_to_the_outer_waters": 0, "hydrogen_bonds_taken_from_them": 4, "ωB97M-V_charge_on_them_e": -0.2, "ωB97M-V_chemical_potential_less_that_with_no_outer_waters_kJ_per_mol": -6.0}, {"hydrogen_bonds_given_to_the_outer_waters": 0, "hydrogen_bonds_taken_from_them": 4, "ωB97M-V_charge_on_them_e": -0.2, "ωB97M-V_chemical_potential_less_that_with_no_outer_waters_kJ_per_mol": -1.1}]}, {"species": "[Fe(NCS)(H₂O)₅]²⁺", "spin": "sextet", "spins_tried": ["sextet"], "ωB97M-V_⟨S²⟩": 8.763, "coordination_number": 6, "shape": "octahedral", "opposite_each_other": ["H₂O and H₂O", "H₂O and H₂O", "H₂O and N of NCS"], "bonds_to_the_centre": [{"donor": "N of NCS", "B3LYP-D4_lengths_Å": [1.898], "ωB97M-V_bond_orders": [0.53]}, {"donor": "H₂O", "B3LYP-D4_lengths_Å": [2.076, 2.078, 2.102, 2.103, 2.126], "ωB97M-V_bond_orders": [0.23, 0.23, 0.22, 0.22, 0.2]}], "ωB97M-V_charges_e": {"Fe": 1.94, "NCS": -0.61, "H₂O, on average": 0.14}, "ωB97M-V_spin_on_the_centre": 4.34, "most_positive_proton": {"on": "O", "ωB97M-V_charge_e": 0.453, "B3LYP-D4_bond_length_Å": 0.973}, "ωB97M-V_levels_eV": {"highest filled": -9.493, "lowest empty": -2.522}, "ωB97M-V_dipole_D": 22.84, "ωB97M-V_SMD_solvation_energy_kJ_per_mol": -946.6, "B3LYP-D4_zero_point_energy_kJ_per_mol": 352.3, "symmetry_number": 4, "searched": {"relaxations by the learned potential": 528, "constitutions ranked by DFT": 38, "forms that DFT began to relax": 16}, "B3LYP-D4_harmonic_wavenumbers_cm⁻¹": "37i 34 38 93 103 115 123 125 153 158 161 169 183 191 201 208 269 290 318 340 346 365 382 404 418 464 485 494 498 629 640 643 647 664 951 1569 1570 1573 1579 1584 2041 3722 3723 3727 3728 3734 3798 3798 3806 3807 3811", "B3LYP-D4_atoms_Å": "Fe 0.000 0.000 0.000; S -4.622 0.367 -0.640; C -3.055 0.240 -0.421; N -1.875 0.144 -0.258; O 0.099 -2.071 -0.347; O 0.313 2.049 0.351; O 0.475 0.285 -2.001; O -0.160 -0.317 2.047; O 2.101 -0.153 0.289; H 0.658 -2.346 -1.096; H 0.373 -2.618 0.410; H 0.456 2.297 1.281; H 1.036 2.462 -0.153; H -0.118 0.827 -2.549; H 1.386 0.547 -2.222; H 0.599 -0.707 2.514; H -0.961 -0.736 2.405; H 2.447 -1.018 0.566; H 2.514 0.506 0.872", "its_clusters_with_outer_waters": [{"hydrogen_bonds_given_to_the_outer_waters": 10, "hydrogen_bonds_taken_from_them": 2, "ωB97M-V_charge_on_them_e": 0.76, "B3LYP-D4_bonds_to_the_centre_Å": {"N of NCS": [1.945], "H₂O": [2.052, 2.065, 2.092, 2.105, 2.106]}, "ωB97M-V_chemical_potential_less_that_with_no_outer_waters_kJ_per_mol": -57.3}], "the_first_cluster's_B3LYP-D4_atoms_Å": "Fe 0.000 0.000 0.000; S -4.644 0.830 0.398; C -3.075 0.553 0.253; N -1.909 0.346 0.146; O -0.287 -2.009 -0.303; O 0.452 2.030 0.227; O 0.041 0.266 -2.047; O 0.152 -0.248 2.086; O 2.074 -0.362 -0.039; H 0.389 -2.606 -0.726; H -0.658 -2.508 0.476; H 0.770 2.238 1.141; H 1.137 2.410 -0.378; H -0.045 1.212 -2.358; H 0.892 -0.057 -2.456; H 0.695 -1.038 2.364; H -0.735 -0.398 2.525; H 2.425 -1.236 0.284; H 2.662 0.348 0.336; O 3.489 1.909 -3.562; H 4.454 1.977 -3.615; H 3.238 2.390 -2.739; O 2.484 -0.501 -2.818; H 2.920 0.327 -3.147; H 2.627 -0.505 -1.848; O 2.515 -3.062 -3.705; H 2.547 -2.094 -3.499; H 1.898 -3.145 -4.449; O 0.041 2.804 -2.879; H 0.082 2.877 -3.846; H 0.929 3.053 -2.569; O 1.360 -2.528 2.814; H 2.048 -2.725 2.130; H 1.784 -2.631 3.679; O 2.966 -2.790 0.671; H 3.915 -2.980 0.625; H 2.533 -3.292 -0.067; O 1.517 2.081 2.720; H 1.040 1.228 2.820; H 1.290 2.625 3.490; O 2.572 3.039 -1.201; H 2.681 3.998 -1.098; H 3.108 2.635 -0.474; O 1.468 -3.763 -1.332; H 1.121 -4.668 -1.346; H 1.824 -3.582 -2.246; O -2.168 -1.003 3.173; H -2.143 -1.087 4.138; H -1.996 -1.909 2.831; O 3.559 1.656 0.938; H 3.013 1.898 1.722; H 4.461 1.507 1.260; O -1.119 -3.247 1.932; H -1.371 -4.183 1.914; H -0.234 -3.202 2.366"}], "run_times": ["a search by a learned potential (OrbMol-v2, with a cheap continuum), with single points by B3LYP-D4 in C-PCM water in PySCF, 3 runs (3 to 22 atoms): 18 to 140 s each on 8 vCPUs (AMD EPYC, Intel Xeon).", "relaxation of the likeliest forms by B3LYP-D4 in C-PCM water, in PySCF, 3 runs (19 to 22 atoms): 554 to 1,268 s each on 8 vCPUs (AMD EPYC).", "a search by a learned potential (OrbMol-v2, with a cheap continuum), with single points and forces by B3LYP-D4 in C-PCM water in PySCF, 3 runs (22 atoms): 166 to 1,048 s each on 8 vCPUs (AMD EPYC, Intel Xeon).", "relaxation of the likeliest forms by B3LYP-D4 in C-PCM water, in PySCF, 2 runs (3 atoms): 17 to 25 s each on 4 vCPUs (AMD EPYC).", "vibrations by B3LYP-D4 in C-PCM water, in PySCF, 2 runs (3 atoms): 5 to 11 s each on 4 vCPUs (AMD EPYC).", "def2-TZVPD single points in PySCF, in four functionals in SMD water, and in ωB97M-V also in C-PCM and a vacuum, 8 runs (3 to 22 atoms): 11 to 1,855 s each on 4 vCPUs (AMD EPYC).", "vibrations by B3LYP-D4 in C-PCM water, in PySCF, 2 runs (19 atoms): 302 to 465 s each on 16 vCPUs (AMD EPYC).", "a search of outer waters by a learned potential (OrbMol-v2, with a cheap continuum), 7 runs (39 to 55 atoms): 402 to 1,110 s each on 32 vCPUs (AMD EPYC, Intel Xeon).", "relaxation with outer waters by B3LYP-D4 in C-PCM water, in PySCF, 7 runs (39 to 55 atoms): 302 to 1,642 s each on 16 vCPUs (AMD EPYC, Intel Xeon).", "vibrations with outer waters by B3LYP-D4 in C-PCM water, in PySCF, 16 runs (39 to 55 atoms): 837 to 2,462 s each on 32 vCPUs (AMD EPYC, Intel Xeon).", "def2-TZVPD single points in PySCF, in three functionals in SMD water, 3 runs (55 atoms): 1,292 to 1,897 s each on 16 vCPUs (AMD EPYC).", "def2-TZVPD single points in PySCF, in three functionals in SMD water, 3 runs (39 atoms): 801 to 912 s each on 8 vCPUs (AMD EPYC).", "a search by a learned potential (OrbMol-v2, with a cheap continuum and a closed-shell stand-in for the centre), with single points and forces by B3LYP-D4 in C-PCM water in PySCF (19 atoms): 336 s on 8 vCPUs (Intel Xeon).", "def2-TZVPD single points in PySCF, in three functionals in SMD water (55 atoms): 1,354 s on 32 vCPUs (AMD EPYC)."]}